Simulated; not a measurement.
{"step": "OH* → H* + O*", "covered_by": "Si*, 24 in the cell, or 17.7 a nm²", "face": "Mo₃Si(110)", "about": "Part of a network of reactions for the thermal atomic layer deposition of Mo3Si on itself. The slab was cut from the crystal at rev-vdW-DF2's lattice (a = 4.891 Å), and is 6.7 Å thick, with its lowest 44% of atoms held and Si outermost. In rev-vdW-DF2 it had the lowest surface energy of 15 endings of 5 low-index faces that aren't polar, each in its smallest cell, at chemical potentials midway between those of the film's equilibria with its two neighbouring solids. In rev-vdW-DF2's tests of this slab with Cl, CO and an adatom, a finer k-mesh than the energies' moved an energy of adsorption by up to 0.008 eV (0.5%), a wider cell (where the site was the same) by 0.005 eV (0.3%), and more held layers by 0.05 eV (3.1%), where the percentages are of those energies' mean size.", "method": "Plane-wave PAW DFT in our DFT code. rev-vdW-DF2 made the structures and vibrations, from starts that learned potentials proposed, and r²SCAN+rVV10, optB88-vdW and RPBE are single points on those structures. optB88-vdW is close kin to rev-vdW-DF2, so their agreement shows little. RPBE has no dispersion, so it binds large fragments too weakly, to the slab and to each other. A star marks what is adsorbed. Energies are electronic, with no zero-point energy unless they say so. PET-MAD ran with D3 dispersion. The slab is Mo48Si24, with its lowest 32 atoms held, in a cell of 1.35 nm² by 25 Å, with a dipole correction. Its k-mesh is 2×2 shifted for structures and 3×3 shifted for energies, which are extrapolated from a Gaussian smearing of 0.2 eV. Each energy had a search for lower electronic states. rev-vdW-DF2's also tested for a magnet, and the other methods have spin only where it found one. In a bond or a structure the slab's atoms are marked (s) and the layer's (l), and z is from the slab's highest atom under the layer alone. Atoms count as bonded within 1.22 times the sum of their covalent radii plus 0.1 Å, and hollows of different stacking aren't told apart. Wavenumbers are with the slab held still, so by the reduced mass the stretch of a bond to one of its atoms is too low, by up to about half where that atom is much the lighter. The layer is held still too, so the stretch of a heavy atom's bond to one of its light atoms can be several times too low. The layer serves as the surface. Its atoms stay near their places in the lowest arrangement found in which all touch the slab, and none of the slab's moves by over about 1.8 Å. Each energy is taken against that layer alone. Whatever the equation names is added to the whole layer. Whether such a layer would form, or last at a process's temperature, isn't tested here. Each reactant and product is at its lowest found, in a cell of its own with the whole layer.", "the_layer_alone_in_rev-vdW-DF2": {"copies_by_their_bonds": {"Si to 1 Si": 7, "Si to 3 Mo and 2 Si": 5, "Si to 2 Mo and 2 Si": 4, "Si to 1 Mo": 3, "Si to 2 Mo and 1 Si": 2, "Si to 3 Mo and 1 Si": 2, "Si to 3 Mo and 3 Si": 1}, "contacts_of_bonding_length_between_copies": {"Si–Si": 40}}, "search": "The learned potential PET-MAD began 18 scans and 40 guesses with the bonds half made, and refined the lowest. DFT tried 2 of its lowest paths, and a lower one may exist. Moves between sites are taken to be faster than the step.", "known_errors": ["Against 15 barriers of small molecules on Ru, Rh, Ir and NiAl, derived from measurements (three are those of functionals that match molecular beams, one of them RPBE), the mean absolute error was 0.41 eV (46% of the mean size) in rev-vdW-DF2, 0.50 (55%) in r²SCAN+rVV10, 0.35 (39%) in optB88-vdW and 0.16 (18%) in RPBE. On average rev-vdW-DF2 put the 7 from the gas 0.56 eV (77%) too low, the 5 splittings on the surface 0.29 eV (31%) too low and the 3 recombinations 0.28 eV (22%) too high. In rev-vdW-DF2, 29 differences between them of over 0.2 eV (0.87 on average) were 58% off, and 86% had the right sign. So rev-vdW-DF2 missed our pass mark (0.2 eV and 25%, with differences under 50% off and 85% right in sign). RPBE met it. Trends between faces are barely tested. No measured case had a halogen, a precursor or a large ligand, or was on Mo or a silicide.", "That check is of clean faces. Among spectators only two values were checked, water's binding among O on Ru and CO's barrier to burning among O on Rh (with 0.44 of a layer, against the measured 0.5), and the mean absolute error was 0.18 eV (20% of the mean size) in rev-vdW-DF2, 0.33 (37%) in r²SCAN+rVV10, 0.18 (21%) in optB88-vdW and 0.27 (30%) in RPBE. These are too few for a pass.", "A lower arrangement may exist. A fragment that is no step's reactant has seldom had such a start.", "Of 161 random states and tops on covered faces, a search twice as long from another seed found one lower by over 0.1 eV for 29 (18%), by 1.12 eV at most, and only a higher one for 25. It found one for 1 of the 2 that had none.", "In 14 random cases with no spin in the narrower cells, VASP's r²SCAN+rVV10 gave the saddles' heights over their two ends within 0.008 eV of this program's on average (1.0% of their mean size), and 0.04 eV at worst."], "outcome": "The top is a saddle that was converged on DFT's forces, with a negative curvature along its mode. DFT relaxations from its two sides gave the structures before and after it. Those could stop at 0.05 eV/Å, so either may be a shelf and no true minimum.", "top_above_the_reactants_eV": {"covered": {"rev-vdW-DF2": 0.88, "r²SCAN+rVV10": 0.97, "optB88-vdW": 0.82, "RPBE": 0.92, "range": "0.15 eV, 17% of their mean size (0.15 eV without RPBE)"}, "clean": {"rev-vdW-DF2": 1.01, "r²SCAN+rVV10": 1.11, "optB88-vdW": 1.06, "RPBE": 1.25}}, "top_above_the_products_eV": {"covered": {"rev-vdW-DF2": 1.63, "r²SCAN+rVV10": 1.83, "optB88-vdW": 1.67, "RPBE": 1.51, "range": "0.32 eV, 19% of their mean size (0.20 eV without RPBE)"}, "clean": {"rev-vdW-DF2": 0.97, "r²SCAN+rVV10": 1.03, "optB88-vdW": 0.99, "RPBE": 0.9}}, "reaction_energy_eV": {"covered": {"rev-vdW-DF2": -0.75, "r²SCAN+rVV10": -0.86, "optB88-vdW": -0.85, "RPBE": -0.59, "range": "0.27 eV, 35% of their mean size (0.11 eV without RPBE)", "signs": "agree"}, "clean": {"rev-vdW-DF2": 0.04, "r²SCAN+rVV10": 0.08, "optB88-vdW": 0.07, "RPBE": 0.34}}, "rise_of_the_top_from_the_clean_face_eV": {"rev-vdW-DF2": -0.45, "r²SCAN+rVV10": -0.6, "optB88-vdW": -0.54, "RPBE": -0.62, "range": "0.17 eV, 31% of their mean size (0.15 eV without RPBE)", "signs": "agree"}, "rates": {"about": "By transition-state theory, at kT/h over the highest in free energy of the top and the two sides, with no tunnelling, diffusion or count of equivalent paths. Where two fragments meet, a constant is per site, and is to be multiplied by both coverages. The adsorbate's atoms vibrate harmonically on a rigid slab, with imaginary modes and those under 50 cm⁻¹ raised to that, which understates the entropy of what is loosely bound. They leave out the layer's own vibrations and the entropy of its arrangements.", "°C": [200, 300, 400], "forward": {"rev-vdW-DF2_zero_point_change_to_the_top_eV": -0.15, "rev-vdW-DF2_prefactor_over_the_top_at_300_°C_per_s": "4.0e+12", "log10_rate_constant_per_s": {"rev-vdW-DF2": [4.8, 6.2, 7.1], "r²SCAN+rVV10": [3.8, 5.3, 6.4], "optB88-vdW": [5.4, 6.7, 7.6], "RPBE": [4.4, 5.8, 6.9], "range": [1.6, 1.4, 1.2], "range_without_RPBE": [1.6, 1.4, 1.2]}}, "backward": {"rev-vdW-DF2_zero_point_change_to_the_top_eV": -0.07, "rev-vdW-DF2_prefactor_over_the_top_at_300_°C_per_s": "1.4e+13", "log10_rate_constant_per_s": {"rev-vdW-DF2": [-3.5, -0.5, 1.5], "r²SCAN+rVV10": [-5.7, -2.4, 0.0], "optB88-vdW": [-3.9, -0.9, 1.2], "RPBE": [-2.2, 0.5, 2.4], "range": [3.5, 2.9, 2.4], "range_without_RPBE": [2.2, 1.9, 1.5]}}}, "in_rev-vdW-DF2": {"apart": {"OH*": "O to 1 Si", "H*": "H to 1 Si", "O*": "O to 2 Si"}, "along_the_path": {"before": {"eV_against_the_top_on_the_structures_mesh": -0.88, "parting_O1–H2_Å": 0.98, "bonded": "O to 1 Si"}, "top": {"eV_against_the_top_on_the_structures_mesh": 0.0, "parting_O1–H2_Å": 1.62, "bonded": "O to 1 Si; H to 1 Si"}, "after": {"eV_against_the_top_on_the_structures_mesh": -0.07, "parting_O1–H2_Å": 2.26, "bonded": "O to 1 Si; H to 1 Si"}}, "at_the_top": {"bonds_to_the_slab_Å": {"O1–Si(l)": [1.58], "H2–Si(l)": [1.6]}, "bader_charge_e": -1.63, "bader_charges_e": {"O1": -1.37, "H2": -0.27}, "work_function_eV": {"the_layer_alone": 4.65, "with_it": 4.96}, "wavenumbers_cm-1": "455i 140 374 675 800 1262", "structure_Å": "O1 0.00 0.00 3.97; H2 1.54 0.28 3.55; Si(l) -0.88 -0.14 2.68; Si(l) 2.74 0.44 2.50"}}, "doubts": ["Some of these results are doubtful; see the notes after them."], "notes_on_the_results": {"doubts": ["H* moves an atom of the slab or the layer by 1.45 Å, so it doesn't simply lie on the face as that was cut.", "In rev-vdW-DF2 the minimum just after the top is shallow, and lies about 1.56 eV above the products' own states. The way on from there wasn't followed, so the barrier may be too low."]}, "run_times": ["a search for a fragment's layers with the learned potential PET-MAD (104 atoms): 2,033 s on 16 vCPUs (AMD EPYC).", "anneals by molecular dynamics, and relaxations with a learned potential, and not DFT (96 atoms): 96 s on one shared H100.", "relaxations with a learned potential, and not DFT (96 atoms): 3 s on one shared H100.", "rev-vdW-DF2 relaxation of a slab in our DFT code, 4 runs (96 atoms): 106 to 278 s each on 16 vCPUs (AMD EPYC).", "rev-vdW-DF2 single point on a slab in our DFT code, with a search for lower electronic states, 4 runs (96 to 98 atoms): 51 to 782 s each on 16 vCPUs (AMD EPYC, Intel Xeon).", "a search for a fragment's poses with the learned potential PET-MAD (98 atoms): 256 s on 16 vCPUs (Intel Xeon).", "a search for a step's saddles with the learned potential PET-MAD (98 atoms): 1,145 s on 16 vCPUs (Intel Xeon).", "rev-vdW-DF2 search for a saddle and its ends in our DFT code, with the learned potential PET-MAD choosing the steps (98 atoms): 1,710 s on 16 vCPUs (Intel Xeon).", "r²SCAN+rVV10 single point on a slab in our DFT code, with a search for lower electronic states, 2 runs (96 to 98 atoms): 280 to 397 s each on 16 vCPUs (AMD EPYC, Intel Xeon).", "optB88-vdW single point on a slab in our DFT code, with a search for lower electronic states, 2 runs (96 to 98 atoms): 79 to 88 s each on 16 vCPUs (AMD EPYC, Intel Xeon).", "RPBE single point on a slab in our DFT code, with a search for lower electronic states, 2 runs (96 to 98 atoms): 51 to 63 s each on 16 vCPUs (AMD EPYC, Intel Xeon).", "rev-vdW-DF2 force constants of an adsorbate by finite differences in our DFT code (98 atoms): 159 s on 16 vCPUs (AMD EPYC)."]}